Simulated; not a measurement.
{"formula": "Zr3PtN", "space_group": "Cmcm", "property": "optical response and colour of a metal", "method": {"name": "r²SCAN", "program": "dft", "known_error": "In our tests on 21 metals, its reflectance near 633 nm missed the measured one by 4 percentage points in the median, but by 19 to 28 in copper, TiN and AuAl₂, and in an earlier test by 38 in VN."}, "notes": ["The spectrum is that of independent particles, without local fields or spin–orbit coupling. The free electrons' damping isn't calculated, but taken as 0.1 eV. The transitions between bands are smeared by 0.1 eV, and their lifetimes, which would smooth peaks and dips, are left out.", "A reflectance is a flat surface's at normal incidence, and the colour is that of its mirror reflection in daylight. They and ε are means over polarisations. The film is free-standing and has that mean ε, and the sunlight is AM1.5G. The sphere is far smaller than the wavelength, and a value for a range is a mean over photon energy.", "The lowest plasmon is taken as the first energy at which ε₁ rises through zero with an ε₂ under 2, or under 5 if that zero is sharp. The strongest peak of energy loss can lie far higher. Over 8 eV ε₁ often grazes zero, so the plasmon can be many eV wide, and another zero could have counted. Its energy hasn't been tested against measurement."], "values": {"unscreened_plasma_energy_of_free_electrons_eV": 3.46, "least_unscreened_plasma_energy_over_polarisations_eV": 3.13, "polarisation_of_plasmon_and_onset": "along a", "lowest_plasmon_eV": 14.0, "interband_onset_eV": null, "reflectance_percent": {"450 nm": 47, "550 nm": 54, "633 nm": 54, "650 nm": 54}, "permittivity_at_633_nm": {"ε1": -0.15, "ε2": 21}, "interband_ε2": {"0.5 eV": 43, "0.75 eV": 41, "1 eV": 32, "1.25 eV": 29, "1.5 eV": 27, "2 eV": 20, "3 eV": 9.2, "5 eV": 11}, "plasmonic_quality_−ε1/ε2_at_633_nm": 0.01, "colour_CIELAB": {"L*": 78, "a*": -2, "b*": 6, "C*": 7}, "sunlight_absorbed_by_an_opaque_piece_percent": 45, "daylight_through_a_10_nm_film_percent": 25, "width_of_hyperbolic_range_eV": 0.0, "absorption_of_a_small_sphere_in_water_um2_per_um3": {"400 to 700 nm": 19, "700 to 1350 nm": 4.9}, "mean_interband_ε2_from_800_to_2500_nm": 34}, "structure": {"cell": {"a": 3.365, "b": 11.409, "c": 8.923}, "sites": [["Zr", "4c", 0, 0.0546, 0.25], ["Zr", "8f", 0, 0.371, 0.0553], ["Pt", "4c", 0, 0.7501, 0.25], ["N", "4a", 0, 0, 0]], "relaxed_in": "r²SCAN", "starting_structure": "a calculated one from the Alexandria database"}, "ground_state": {"method": "r²SCAN", "program": "dft", "energy_above_hull_meV_per_atom": 0, "magnetic_order": "none"}, "notes_on_the_results": {"notes": ["The free electrons' plasma energy is 3.46 eV (3.9 along a, 3.3 along b and 3.1 along c). The plasmon is given for light polarised along a, where the crystal conducts best. That polarisation's ε₁ first rises through zero at 3.18 eV, but with an ε₂ of 9.0 that is too damped to count as a plasmon. The lowest zero that is sharp, or has little loss, is the plasmon at 14.00 eV.", "Up to 8 eV, the mean ε₂ of the transitions between bands has a local peak of 12 at 4.6 eV. For light polarised along a, the ε₂ of the transitions between bands is already over 1 at 0.3 eV, the lowest energy that is looked at, so no onset is given. A clear window, in which it stays under 1 just above the plasmon, is looked for only where the plasmon lies under 5 eV.", "At 633 nm, by axis, ε is −3.9 + 21i along a, 0.73 + 22i along b and 2.8 + 19i along c. Depending on the polarisation, it reflects 58% along a, 54% along b and 51% along c, a contrast of 7 points.", "Between 0.5 and 5 eV, a small sphere of it in water absorbs with its most prominent peak at 3.12 eV, where its cross-section for each volume is 32 μm² per μm³ and ε is 0.27 + 8.3i for the polarisation that absorbs most. By 5 eV that cross-section has risen further, to 42. The sphere's plasmon needs ε₁ near −3.5 and a small ε₂.", "From 0.59 eV to 2.12 eV, ε₁ is negative for one polarisation and positive for another, and that is the widest of several such stretches. But to count as hyperbolic it has to be larger in size than ε₂ in both, and no such range is 0.05 eV wide. Within that stretch it comes nearest at 0.84 eV, where ε is −14 + 52i along a, 11 + 31i along b and 3.9 + 38i along c."]}, "run_times": {"this_property": ["r²SCAN single point with independent-particle optics (10 atoms, 432 k-points, 216-point k-mesh for the optics, 152 bands, k·p interpolation between the k-points): 1.7 min on 4 vCPUs (AMD EPYC)."]}}